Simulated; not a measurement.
{"formula": "NpHTeI", "space_group": "R3m", "property": "relaxed structure and formation energy", "method": {"name": "r²SCAN+rVV10", "program": "dft", "known_error": "On compounds of Pa to Cm in our tests, with or without rVV10, it missed over 50 measured formation enthalpies by 0.07 to 0.08 eV per atom and 147 volumes by 2.2% on average."}, "notes": ["A learned potential took the relaxation's first steps, and DFT finished it. No distortion of lower symmetry was looked for, except any that an order of spins or orbitals brings, so the crystal may be unstable against one.", "The values with spin–orbit coupling rest on a further run, with no atom moved and the spins started along c. All the others leave it out. With Pa to Cm we haven't tested the coupling's effect on the formation energy against measurement, and it can differ much between functionals and between programs.", "The hull is built from a list of measured and predicted phases of these elements, in the same method. Most of those were relaxed by a learned potential and then loosely by DFT, which in a few left the potential's cell as it was.", "In our tests the cohesive energies of Th to Cm missed by up to 1 eV per atom.", "The states at the Fermi level are averaged over about 0.1 eV.", "The formation energy leaves out zero-point energy, which matters with so much hydrogen.", "Our list of phases has no other structure of this formula, so none was compared.", "A partly filled 5f shell has several states in r²SCAN, and a calculation can end in one that is up to 0.1 eV per atom above the lowest, with another gap and another ranking of the magnetic orders. In our tests, r²SCAN's volumes for metals with moments on uranium, plutonium or americium ran from 6% too small to 15% too large.", "The moments on neptunium are the spins alone, without the orbital moment, which opposes the spin and is usually as large or larger. The real moments on neptunium, and their order, may be quite different, and in many such metals they vanish.", "Neptunium has no stable isotope, so this crystal is radioactive.", "DFT can miss strong correlation in the 5f bands of neptunium, so the real states at the Fermi level may be quite different.", "r²SCAN+rVV10 can give a metal moments that are too large, or that the real one lacks, and can choose the wrong order."], "caution": "Some of these results are doubtful; see the notes after them.", "structure": {"cell": {"a": 3.973, "c": 23.093}, "sites": [["Np", "3a", 0, 0, 0], ["H", "3a", 0, 0, 0.33], ["Te", "3a", 0, 0, 0.7565], ["I", "3a", 0, 0, 0.5713]], "relaxed_in": "r²SCAN+rVV10", "before_relaxation": {"source": "a calculated one from the Alexandria database", "space_group": "R3m", "cell": {"a": 3.957, "c": 23.474}, "sites": [["Np", "3a", 0, 0, 0], ["H", "3a", 0, 0, 0.3307], ["Te", "3a", 0, 0, 0.7524], ["I", "3a", 0, 0, 0.5737]]}}, "values": {"formation_energy_eV_per_atom": -0.934, "energy_above_hull_meV_per_atom": 134, "cohesive_energy_eV_per_atom": 3.74, "band_gap_eV": 0.0, "states_at_fermi_level_per_eV_per_atom": 0.43, "unenhanced_sommerfeld_coefficient_mJ_per_K2_per_mol_of_atoms": 1.02, "density_g_per_cm3": 7.77, "volume_Å3_per_atom": 26.31, "magnetic_order": "ferromagnetic", "kind_of_order_is_decided_in_this_method": false, "net_moment_μB_per_formula_unit": 3.0, "formation_energy_with_spin_orbit_eV_per_atom": -0.922, "band_gap_with_spin_orbit_eV": 0.0, "states_at_fermi_level_with_spin_orbit_per_eV_per_atom": 0.48, "dimensions_of_bonding": 2, "is_polar": true, "nearest_neighbours_Å": {"Np–H": 2.3, "Np–Te": 3.09, "H–I": 3.13}, "neighbours": {"Np": "3 H at 2.30 Å, 3 Te at 3.09 Å and 3 I at 3.18 Å [NpH₃Te₃I₃ tricapped trigonal prism]", "H": "3 Np at 2.30 Å", "Te": "3 Np at 3.09 Å", "I": "3 H at 3.13 Å and 3 Np at 3.18 Å"}, "shortest_distances_of_other_pairs_Å": {"Np–Np": 3.97}, "lowest_mixture_of_other_formulas": [{"formula": "NpHI2", "space_group": "R3m", "share_of_atoms": 0.5, "formation_energy_eV_per_atom": -1.223, "structure_is_from": "Alexandria"}, {"formula": "Np2Te5", "space_group": "Cmcm", "share_of_atoms": 0.292, "formation_energy_eV_per_atom": -1.069, "structure_is_by_analogy": true}, {"formula": "NpHTe", "space_group": "P-6m2", "share_of_atoms": 0.125, "formation_energy_eV_per_atom": -1.15, "structure_is_from": "Alexandria"}, {"formula": "H2", "space_group": "I4/mmm", "share_of_atoms": 0.083, "formation_energy_eV_per_atom": -0.004, "structure_is_from": "the Materials Project"}], "energy_above_that_mixture_meV_per_atom": 134}, "notes_on_the_results": {"notes": ["Through its 3 H, 3 Te and 3 I, Np shares faces with 6 Np.", "The strongest bonds, judged by their lengths, form layers, and the shortest contact between those is Te–I at 4.12 Å.", "The formation energy is relative to α-Np, H₂ molecules, trigonal Te and solid I₂.", "The magnetic order is undecided, since an order that lay near or below parallel spins in rougher runs has no final run on this structure."]}, "run_times": {"relaxation_and_ground_state": ["The learned potential PET-OMat, first guess at the structure, which DFT may not use (4 atoms): 13 s on 4 vCPUs (Intel Xeon).", "r²SCAN+rVV10 single point, 10 runs: from 15 s (4 atoms, 108 k-points, light settings) to 4.3 min (8 atoms, 100 k-points, spin-polarised, light settings) on 4 vCPUs (Intel Xeon), summing to 14 min.", "r²SCAN+rVV10 single point, 6 runs (spin-polarised): from 3.7 min to 16 min (both of those: 16 atoms, 64 k-points, light settings) on 16 vCPUs (Intel Xeon), summing to 51 min.", "r²SCAN+rVV10 relaxation (4 atoms, 242 k-points, spin-polarised, 9 steps): 5.4 min on 4 vCPUs (Intel Xeon).", "r²SCAN+rVV10 relaxation, 5 runs (spin-polarised): from 68 s (4 atoms, 400 k-points, 2 steps) to 33 min (16 atoms, 48 k-points, 12 steps) on 16 vCPUs (Intel Xeon), summing to 64 min.", "r²SCAN+rVV10 relaxation, 2 runs (16 atoms, spin-polarised): 20 min (252 k-points, 2 steps) and 38 min (90 k-points, 8 steps) on 32 vCPUs (Intel Xeon).", "r²SCAN+rVV10 relaxation, with its SCF unconverged, 4 runs (spin-polarised): from 3.2 min (8 atoms, 256 k-points) to 29 min (16 atoms, 252 k-points) on 16 vCPUs (Intel Xeon), summing to 51 min.", "r²SCAN+rVV10 single point with band energies, 2 runs (4 atoms, 2,268 k-points, spin-polarised): 13 min (bands at 46 k-points) and 14 min (bands at 546 k-points) on 16 vCPUs (Intel Xeon).", "r²SCAN+rVV10 single point with density of states (4 atoms, 1,575 k-points, spin-polarised): 8.3 min on 16 vCPUs (Intel Xeon).", "r²SCAN+rVV10+SOC single point with density of states, with its SCF unconverged (4 atoms, 1,575 k-points): 34 min on 16 vCPUs (Intel Xeon).", "r²SCAN+rVV10+SOC single point with density of states (4 atoms, 1,575 k-points): 22 min on 32 vCPUs (Intel Xeon).", "Together these used 107 vCPU-hours."]}}